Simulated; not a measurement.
{"formula": "Ni3Pt4Ga2", "space_group": "C2/m", "property": "orbital make-up of the electronic states", "method": {"name": "r²SCAN, with Löwdin's projections of the states", "program": "our DFT code", "known_error": "In our tests on 61 crystals, our DFT code and VASP agreed within 0.05 eV on a centre and 1 point on a share nine times in ten, but another choice of orbitals often changes a share by 10 to 60% of itself, and typically moves a centre by 0.1 eV, or by 0.3 for an early metal's d and 0.7 for a metal's p."}, "notes": ["Our DFT code projects the states on free atoms' orbitals, made orthogonal by Löwdin's method, and our own script averages over energy, so counts and shares are approximate.", "A shell's centre is the mean energy of the middle 80% of its filled states, over all its element's atoms, and its marks are the means around their 10% and 90% points. Its count includes its share of the bonds, so a formally empty shell has one too.", "Energies are from the Fermi level, and states are counted down to −12 eV, or −17 for Ga 4s and Ga 4p. A shell may have gaps between its marks, so its centre is a mean and needn't be a level. Weight in a distant band can pull a mark far out, and the centre too.", "Densities of states are of both spins, and are converged to about 5%, except beside narrow peaks and in dips. Those at the Fermi level are averaged over about 0.1 eV, so beside a steep edge they take in its tail.", "The rest of the states lies in shells that aren't named, such as most elements' outer s, or in no orbital, as between the atoms. Most metals' empty p shells aren't projected on, so their neighbours' counts and shares take in part of that weight.", "These states are calculated without spin–orbit coupling, which would split Pt 5d.", "The remaining notes are on the crystal's structure and ground state.", "r²SCAN can give a metal moments that are too large, or that the real one lacks, and can choose the wrong order."], "caution": "The crystal's structure or ground state is in some doubt; see the notes after the results.", "values": {"filled_shells": {"Ni 3d": {"electrons_per_atom": 8.8, "centre_eV": -1.87, "lower_mark_eV": -4.1, "upper_mark_eV": -0.6}, "Pt 5d": {"electrons_per_atom": 9.0, "centre_eV": -3.81, "lower_mark_eV": -6.1, "upper_mark_eV": -1.3}, "Ga 4s": {"electrons_per_atom": 1.2, "centre_eV": -7.85, "lower_mark_eV": -10.0, "upper_mark_eV": -2.4}, "Ga 4p": {"electrons_per_atom": 2.4, "centre_eV": -4.73, "lower_mark_eV": -7.6, "upper_mark_eV": -1.4}}, "states_at_the_fermi_level_per_eV_per_atom": 0.72, "mean_states_per_eV_per_atom_in_ranges_from_the_fermi_level": {"−1.5 to 0 eV": 1.26, "−0.3 to 0 eV": 0.66, "0 to 0.3 eV": 0.81, "0 to 1.5 eV": 0.43}, "shares_at_the_fermi_level_percent": {"Ni 3d": 51, "Pt 5d": 31, "Ga 4p": 7, "Ga 4s": 2, "the rest": 9}, "states_at_the_fermi_level_per_eV_per_atom_of_its_element": {"Ni 3d": 1.1, "Pt 5d": 0.5, "Ga 4s": 0.075, "Ga 4p": 0.22}}, "structure": {"cell": {"a": 8.116, "b": 3.872, "c": 7.933, "beta": 103.79}, "sites": [["Ni", "2a", 0, 0, 0], ["Ni", "4i", 0.339, 0, 0.4579], ["Pt", "4i", 0.0091, 0, 0.3323], ["Pt", "4i", 0.3367, 0, 0.11], ["Ga", "4i", 0.3248, 0, 0.7693]], "relaxed_in": "r²SCAN", "starting_structure": "a calculated one from the Alexandria database"}, "ground_state": {"method": "r²SCAN", "program": "our DFT code", "energy_above_hull_meV_per_atom": 52, "magnetic_order": "ferromagnetic", "kind_of_order_is_decided_in_this_method": false}, "notes_on_the_results": {"notes": ["Within 1.5 eV of the Fermi level the density of states, per eV and atom and averaged over about 0.1 eV, is highest (1.97) at −1.20 eV. Within 1.5 eV of the Fermi level it is lowest (0.25) at +1.45 eV.", "The remaining notes are on the crystal's structure and ground state.", "The magnetic order is undecided, since the lowest states are too close to rank with confidence."]}, "run_times": {"this_property": ["Our DFT code, r²SCAN single point with density of states (9 atoms, 500 k-points, 3,249-point k-mesh for the density of states, spin-polarised): 2.1 min on 16 vCPUs (AMD EPYC)."]}}